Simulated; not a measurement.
{"formula": "Na(H3PO4)(HSO4)", "space_group": "P2_1", "property": "surface energy and band edges", "of": {"face": "(1 0 1)", "termination": "Na, with H at 0.25 Å beneath it as cut"}, "method": {"name": "r²SCAN+rVV10 on a slab, with HSE06 for the band edges that are marked so", "program": "dft", "known_error": "In our tests on ten faces, ionisation energies were on average 0.4 eV off in HSE06 and 0.8 in r²SCAN, and up to 1.1 and 1.7 too low (MgO), and seven faces' affinities 0.3 and 0.4 eV off on average, and up to 0.9 and 1.2; the surface energy is untested."}, "notes": ["The band edges are the crystal's own, and leave out the face's states in the gap.", "Layers, chains or molecules can stay where the learned potential left them, with forces under the limit, so the outer atoms' moves are unsure.", "The cut breaks 11.3 Na–O (2.32 to 2.68 Å) bonds per nm², besides 2.8 H···O (1.58 Å) hydrogen bonds, for the two new faces together.", "The slab is bare and stoichiometric. A learned potential (PET-OMat) chose its cut and starting positions, from which r²SCAN+rVV10 relaxed it, with its middle held. A reconstruction may have been missed.", "The remaining notes are on the crystal's structure and ground state.", "The gap in r²SCAN+rVV10 is typically 20 to 30% too narrow, by our tests."], "caution": "Some of these results are doubtful; see the notes after them.", "values": {"surface_energy_J_per_m2": 0.31, "ionisation_energy_eV": 7.99, "electron_affinity_eV": 1.46, "ionisation_energy_hse06_eV": 8.87, "electron_affinity_hse06_eV": 1.03, "gap_at_face_eV": 5.82, "filled_surface_states_above_valence_top_eV": 0.71, "tensile_surface_stress_averaged_over_directions_N_per_m": 0.2, "outer_atoms_move_out_from_slab_middle_A": {"Na": -0.41}}, "structure": {"cell": {"a": 5.416, "b": 6.71, "c": 8.483, "beta": 96.43}, "sites": [["Na", "2a", 0.0133, 0, 0.4461], ["H", "2a", 0.0884, 0.6398, 0.927], ["H", "2a", 0.1552, 0.5504, 0.2476], ["H", "2a", 0.4325, 0.0427, 0.868], ["H", "2a", 0.4556, 0.516, 0.7761], ["P", "2a", 0.1235, 0.251, 0.8803], ["S", "2a", 0.4588, 0.2676, 0.3613], ["O", "2a", 0.0105, 0.6374, 0.2664], ["O", "2a", 0.0466, 0.7643, 0.9853], ["O", "2a", 0.1799, 0.4596, 0.8286], ["O", "2a", 0.2862, 0.2766, 0.4802], ["O", "2a", 0.2798, 0.7684, 0.5791], ["O", "2a", 0.3622, 0.1361, 0.9429], ["O", "2a", 0.3999, 0.0609, 0.2801], ["O", "2a", 0.3999, 0.4234, 0.2396]], "relaxed_in": "r²SCAN+rVV10", "starting_structure": "a calculated one from the Materials Project", "slab": {"atoms": 150, "thickness_A": 21.6, "surface_cell": {"a": 6.71, "b": 10.56, "gamma": 90.0}}}, "ground_state": {"method": "r²SCAN+rVV10", "program": "dft", "energy_above_hull_meV_per_atom": 0, "magnetic_order": "none"}, "notes_on_the_results": {"notes": ["Relaxing moves H atoms by up to 1.1 Å, so the values are of a face that has rearranged, and may no longer end as it was cut.", "The gap is wider than any in our tests, so the band edges may be off by more than in those."]}, "run_times": {"this_property": ["The learned potential PET-OMat, first guess at the structure, which DFT may not use (30 atoms): 15 s on 4 vCPUs (AMD EPYC).", "The learned potential PET-OMat, screening and relaxations of candidate slabs, 4 runs: from 5.2 min (at most 128 atoms, 1 face) to 17 min (at most 128 atoms, 12 faces) on 16 vCPUs (AMD EPYC), summing to 34 min.", "r²SCAN+rVV10 relaxation in a fixed cell, 9 runs (cell with vacuum): from 26 s (60 atoms, 9 k-points, 8 steps) to 81 s (90 atoms, 6 k-points, 10 steps) on 16 vCPUs (Intel Xeon), summing to 9.0 min.", "r²SCAN+rVV10 single point, 14 runs: from 9 s (30 atoms, 54 k-points) to 43 s (150 atoms, 9 k-points, cell with vacuum) on 16 vCPUs, summing to 5.4 min.", "r²SCAN+rVV10 single point, 2 runs (30 atoms, 36 k-points): 19 s each on 4 vCPUs (Intel Xeon).", "r²SCAN+rVV10 single point with band energies, 4 runs (cell with vacuum): from 96 s (90 atoms, 12 k-points, bands at 22 k-points) to 1.9 min (150 atoms, 6 k-points, bands at 14 k-points) on 16 vCPUs (Intel Xeon), summing to 7.2 min.", "r²SCAN+rVV10 single point with band energies, 2 runs (30 atoms, bands at 1 k-point): 15 s (24 k-points) and 23 s (30 k-points) on 4 vCPUs (Intel Xeon).", "HSE06 single point with band energies (30 atoms, 24 k-points, bands at 1 k-point): 30 s on 16 vCPUs (AMD EPYC).", "HSE06 single point, 4 runs (cell with vacuum): from 45 s (60 atoms, 6 k-points) to 86 s (90 atoms, 4 k-points) on 16 vCPUs (Intel Xeon), summing to 4.3 min.", "Together these used 16 vCPU-hours.", "These runs were for 5 cuts of its faces together."]}}